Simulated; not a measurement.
{"series": "The residual resistivity of Mo (bcc) with O between the sites", "what_changes": "their number", "about": "These values are gathered from the members' own records, and the series may have further members that aren't given here. A pair of members is compared in the methods that have both. The methods disagree on it if two put it in opposite orders, each by more than any stated margin, and it's otherwise too close to tell if one is within that margin. Signs are counted likewise. A percentage is null where the mean size is within the margin. Agreement between methods doesn't show that they're right.", "quantities": [{"quantity": "the residual resistivity, in µΩ·cm", "methods_and_checks": ["The Kubo–Greenwood formula on plane-wave DFT in VASP, with our own extrapolation from an added scattering rate η to none, in three random supercells of about 200 sites, with their atoms at rest after relaxations by a learned potential and then PBEsol. That potential alone chose the place between the sites. The cells' scatter leaves a value unsure by several per cent or more, in all the methods alike, so close members' order is unsure. We didn't calculate whether a crystal would hold so much disorder. We compared about 680 of our results with about 3 defects for each 100 sites, in PBEsol, with the dilute limit by another method and program, which they needn't match exactly. In hosts with ample carriers, about 530 defects with no spin gave a median of 0.99 times that limit, with four fifths between 0.78 and 1.22 times, and all between 0.3 and 2.5. Another 70 weak scatterers, whose limit is under 5 µΩ·cm, gave 0.8 to 2.3 times, and 34 that were run with spin 0.2 to 1.9. In semimetals and other hosts with few carriers, 46 gave 0.1 to 3.3 times. That leaves out the cases that we call unresolved and ten whose guests lay in another place, and no larger amount was compared. The functionals share these errors, so their spread is no bound on them. This method narrowly passed its lab check on crystals. r²SCAN (or PBEsol, for three with moments) was off by a factor of 1.32 on average, where our limit for passing is 1.35, against the measured residual resistivities of 21 crystals with 2 to 26% of vacancies or solutes. It gave 0.6 to 1.3 times the measured value, but 3.5 times for one nitride whose perfect crystal is unstable. It put in the right order all ten pairs that differ only in amount, and whose measured values differ by over 20%. None had interstitials or exchanged atoms, and none was of NiAl, TiN, Ru, Mo, Rh or Ir."], "members": [{"member": "3.0 for each 100 of all its sites", "r²SCAN": 22.8, "PBEsol": 21.9, "LDA": 21.5}, {"member": "6.0 for each 100 of all its sites", "note": "A relaxation stopped early, with forces of up to 0.17 eV/Å and pressures of up to 0.1 GPa.", "r²SCAN": 44.6, "PBEsol": 42.8, "LDA": 42.1}, {"member": "12.0 for each 100 of all its sites", "r²SCAN": 77.4, "PBEsol": 73.7, "LDA": 72.7}], "agreement": {"margin": 2.0, "all methods": {"on_each_member's_sign": {"agree": 3, "disagree": 0}, "on_each_pair's_order": {"agree": 3, "disagree": 0}}, "PBEsol against r²SCAN": {"on_each_member's_sign": {"agree": 3, "disagree": 0}, "on_each_pair's_order": {"agree": 3, "disagree": 0}, "mean_difference": -2.13, "mean_absolute_difference_as_percent_of_the_mean_size": 4.4, "mean_absolute_difference_in_changes_between_members_as_percent_of_their_mean_size": 5.1}, "LDA against r²SCAN": {"on_each_member's_sign": {"agree": 3, "disagree": 0}, "on_each_pair's_order": {"agree": 3, "disagree": 0}, "mean_difference": -2.83, "mean_absolute_difference_as_percent_of_the_mean_size": 5.9, "mean_absolute_difference_in_changes_between_members_as_percent_of_their_mean_size": 6.2}}}]}